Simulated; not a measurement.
{"formula": "NiSbO(PO4)2", "space_group": "Pnma", "property": "effective masses", "method": {"name": "r²SCAN+U without spin–orbit coupling or phonons, as the bare bands' conductivity masses, averaged over each edge's carriers at 300 K", "program": "The DFT code and BoltzTraP2 26.3.1"}, "notes": ["A carrier's mass is the harmonic mean over directions.", "The distance to the next band is the least at one k-point, among the states within 0.1 eV of the edge.", "The moments are held in their order, which a real crystal may have lost at 300 K. Another order, even of nearly the same energy, can halve or double a heavy mass.", "These masses can depend strongly on the U, and with the same U two codes differed by a quarter in one of our tests. Real carriers in such a crystal may hop as small polarons, which are left out.", "The remaining notes are on the crystal's structure and ground state.", "In our tests on oxides, the gap in r²SCAN with a U missed measured ones by 0.5 eV on average, and was about as often too wide as too narrow.", "r²SCAN+U can choose the wrong magnetic order, or give one to a crystal that really has none."], "caution": "Some of these results are doubtful; see the notes after them.", "structure": {"cell": {"a": 13.649, "b": 6.31, "c": 7.776}, "sites": [["Ni", "4a", 0, 0, 0], ["Sb", "4c", 0.1218, 0.25, 0.3399], ["P", "4c", 0.3112, 0.25, 0.4228], ["P", "4c", 0.4428, 0.25, 0.8439], ["O", "4c", 0.0085, 0.25, 0.4977], ["O", "4c", 0.0357, 0.25, 0.1439], ["O", "4c", 0.2163, 0.25, 0.5381], ["O", "4c", 0.2584, 0.25, 0.242], ["O", "4c", 0.5002, 0.25, 0.676], ["O", "8d", 0.1268, 0.5596, 0.3513], ["O", "8d", 0.1307, 0.5466, 0.9511]], "relaxed_in": "r²SCAN+U (U = 2.4 eV on Ni)", "starting_structure": "a calculated one from the Alexandria database"}, "values": {"electron_mass_mₑ": 4.7, "electron_masses_by_direction_mₑ": {"along b": 3.7, "along a": 5.2, "along c": 5.6}, "electron_density_of_states_mass_mₑ": 3.4, "effective_density_of_conduction_states_at_300_K_per_cm3": 1.6e+20, "conduction_bottom_at": "Γ", "distance_to_the_next_conduction_band_of_its_spin_eV": 0.0, "hole_mass_mₑ": 8.9, "hole_masses_by_direction_mₑ": {"along b": 4.3, "along a": 12, "along c": 40}, "hole_density_of_states_mass_mₑ": 6.5, "effective_density_of_valence_states_at_300_K_per_cm3": 4.2e+20, "valence_top_at": "Γ", "distance_to_the_next_valence_band_of_its_spin_eV": 0.0}, "ground_state": {"method": "r²SCAN+U", "program": "dft", "energy_above_hull_meV_per_atom": 109, "magnetic_order": "antiferromagnetic"}, "notes_on_the_results": {"notes": ["The gap of these bands, 0.81 eV, is well under HSE06's, 2.19, but HSE06 can overstate the gaps of such compounds, so either may be the nearer."], "on_the_method": {"known_error": "We have no test on magnets or on bands as narrow as its electrons' and holes', whose masses depend strongly on the functional and the U, and whose real carriers often hop as small polarons."}}, "run_times": {"this_property": ["r²SCAN+U single point with band energies, 7 runs (52 atoms, 72 k-points, spin-polarised): from 64 s (bands at 28 k-points) to 3.4 min (bands at 160 k-points) on 16 vCPUs (AMD EPYC), summing to 18 min.", "BoltzTraP2, band interpolation and Boltzmann transport (52 atoms, 20 bands, 176 irreducible k-points): 5 s on 4 vCPUs (AMD EPYC).", "Together these used 4.9 vCPU-hours."]}}